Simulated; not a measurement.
{"formula": "LiBH4", "space_group": "P6_3mc", "property": "relaxed structure and formation energy", "method": {"name": "r²SCAN", "program": "dft", "known_error": "On compounds other than oxides and halides in our tests, it missed measured formation enthalpies by 0.06 eV per atom and volumes by 1.6% on average. Its competing phases and elements may have used any of our builds. Put on one zero, their energies agreed within 0.13 meV per atom in nine of ten, but about one magnetic run in fifty ended in another state."}, "notes": ["A learned potential took the relaxation's first steps, and DFT finished it. No distortion of lower symmetry was looked for, except any that an order of spins or orbitals brings, so the crystal may be unstable against one.", "The hull is built from a list of measured and predicted phases of these elements, in the same method. Most of those were relaxed by a learned potential and then loosely by DFT, which in a few left the potential's cell as it was.", "The formation energy leaves out zero-point energy, which matters with so much hydrogen.", "A label such as H1 counts that element's sites, in the structure's order.", "The formation energy is relative to bcc Li, α-rhombohedral B and H₂ molecules.", "A real form can lie above another if it is made at high pressure or temperature. DFT can also misrank two forms, as r²SCAN puts rutile above anatase, and hcp Co above bcc.", "The gap in r²SCAN is typically 20 to 30% too narrow, by our tests."], "structure": {"cell": {"a": 4.186, "c": 7.231}, "sites": [["Li", "2b", "1/3", "2/3", 0], ["B", "2b", "1/3", "2/3", 0.4281], ["H", "2b", "1/3", "2/3", 0.2606], ["H", "6c", 0.1757, 0.8243, 0.4852]], "relaxed_in": "r²SCAN", "before_relaxation": {"source": "a calculated one from the Materials Project", "space_group": "P6_3mc", "cell": {"a": 4.203, "c": 7.42}, "sites": [["Li", "2b", "1/3", "2/3", 0], ["B", "2b", "1/3", "2/3", 0.4216], ["H", "2b", "1/3", "2/3", 0.2573], ["H", "6c", 0.1752, 0.8248, 0.4774]]}}, "values": {"formation_energy_eV_per_atom": -0.338, "energy_above_hull_meV_per_atom": 35, "cohesive_energy_eV_per_atom": 3.19, "band_gap_eV": 7.31, "gap_is_direct": false, "least_direct_gap_eV": 7.67, "density_g_per_cm3": 0.66, "volume_Å3_per_atom": 9.14, "magnetic_order": "none", "dimensions_of_bonding": 3, "is_polar": true, "nearest_neighbours_Å": {"B–H": 1.21, "Li–H": 1.88}, "neighbours": {"Li": "7 H (1 at 1.88 and 6 at 2.10 Å)", "B": "4 H (1 at 1.21 and 3 at 1.22 Å)", "H1": "1 B at 1.21 Å and 1 Li at 1.88 Å", "H2": "1 B at 1.22 Å and 2 Li at 2.10 Å"}, "lowest_mixture_of_other_formulas": [{"formula": "LiBH3", "space_group": "C2/m", "share_of_atoms": 0.833, "formation_energy_eV_per_atom": -0.373, "structure_is_from": "Alexandria"}, {"formula": "H2", "share_of_atoms": 0.167}], "energy_above_that_mixture_meV_per_atom": -27}, "measured": ["The measured melting point is 553 K, by differential scanning calorimetry (quoted by El Kharbachi et al., Calphad, 2012).", "The measured heat of fusion is 1.26 kJ per mole of atoms (quoted by Ohba et al., arXiv:cond-mat/0606228, 2006).", "The measured activation energy for migration of its Li atoms is 0.53 eV, of conduction, which may include making defects (quoted by Pan et al., Advanced Science, 2026).", "Measured on LiBH4 (Pnma): density 0.666 g/cm³.", "Measured on LiBH4 (Pnma): density 660 kg/m³ (298 K).", "Measured on LiBH4 (Pnma): density 0.67 g/cm³.", "Measured on LiBH4 (Pnma): formation enthalpy -190 kJ/mol (at 298 K, by solution calorimetry).", "Measured on LiBH4 (Pnma): formation enthalpy -190.8 kJ/mol, or -0.3296 eV/atom (298 K)."], "notes_on_the_results": {"notes": ["Through its 7 H, Li shares edges with 3 B, and corners with 6 Li and 1 B. Through its 4 H, B shares edges with 3 Li, and a corner with 1 Li.", "The crystal lies 35 meV per atom above another structure of this formula, one from the Materials Project in space group Pnma. That structure has a formation energy of −0.373 eV per atom and 8.7 Å³ per atom, and is listed with 24 atoms in its primitive cell. On its own mesh of k-points, that structure's gap is 6.9 eV in r²SCAN. The Materials Project or the COD lists a sample in that space group.", "The relaxed crystal is itself among the listed phases, one from the Materials Project, and the Materials Project or the COD lists a sample in its space group.", "No moments survive from a start with parallel spins.", "The band gap is indirect, from a point near k = (0.03, 0, 0) to a point near k = (0.5, 0, 0.22). The least direct gap lies at Γ. Here k is in the reciprocal axes of the conventional cell."]}, "run_times": {"relaxation_and_ground_state": ["r²SCAN single point, 2 runs (12 atoms): 7 s (144 k-points, spin-polarised) and 7 s (405 k-points) on 4 vCPUs (AMD EPYC).", "r²SCAN relaxation (12 atoms, 144 k-points, 7 steps): 10 s on 4 vCPUs (AMD EPYC).", "r²SCAN single point with band energies, 3 runs (12 atoms, 144 k-points): from 6 s (bands at 13 k-points) to 8 s (bands at 65 k-points) on 4 vCPUs (AMD EPYC), summing to 21 s.", "Together these used 3.0 vCPU-minutes."]}}